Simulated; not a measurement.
{"formula": "MgFeRh2", "space_group": "P4/mmm", "property": "plasma frequency and Fermi velocity", "method": {"name": "r²SCAN", "program": "The DFT code and BoltzTraP2 26.3.1", "known_error": "In our tests on 28 metals, its plasma frequencies missed the measured ones by 13% in the median and were mostly too high, most of all in the magnets Fe and FeSn, at 1.7 and 2.6 times the measured."}, "notes": ["BoltzTraP2 interpolated the bands from 324 irreducible k-points. The sums over the Fermi surface are at 300 K, without spin–orbit coupling. The plasma frequency is Drude's, unscreened. All electrons are taken to have one mean free path λ, which isn't calculated. Correlations that make electrons heavier are left out.", "These are the figures of the magnetic order that is given, and can change much with that order.", "The remaining notes are on the crystal's structure and ground state.", "r²SCAN can give a metal moments that are too large, or that the real one lacks, and can choose the wrong order."], "structure": {"cell": {"a": 3.023, "c": 6.15}, "sites": [["Mg", "1a", 0, 0, 0], ["Fe", "1b", 0, 0, 0.5], ["Rh", "2h", 0.5, 0.5, 0.2662]], "relaxed_in": "r²SCAN", "starting_structure": "a calculated one from the Open Quantum Materials Database"}, "values": {"plasma_frequency_eV": 5.03, "rms_fermi_velocity_1e5_m_per_s": 6.86, "resistivity_times_mean_free_path_1e-16_ohm_m2": 14.9, "lowest_plasma_frequency_eV": 4.07, "highest_plasma_frequency_eV": 5.45, "resistivity_times_mean_free_path_along_best_axis_1e-16_ohm_m2": 12.6, "resistivity_times_mean_free_path_along_worst_axis_1e-16_ohm_m2": 23.7, "spin_polarisation_of_current_percent": 27}, "ground_state": {"method": "r²SCAN", "program": "dft", "energy_above_hull_meV_per_atom": 0, "magnetic_order": "ferromagnetic"}, "notes_on_the_results": {"notes": ["The plasma frequency is 5.45 eV in the ab plane and 4.07 along c, with a root mean square of 5.03.", "The resistivity times λ is 12.6 × 10⁻¹⁶ Ω m² in the ab plane and 23.7 along c, with a harmonic mean of 14.9.", "The mean plasma frequency is 4.01 eV for the majority spin and 3.04 eV for the minority spin, which add in squares. In these sums the two spins have 0.15 and 0.14 states per eV and atom, with root-mean-square velocities of 7.70 and 5.89 × 10⁵ m/s. With one relaxation time, the current's spin polarisation is 27%, in favour of the majority spin."]}, "run_times": {"this_property": ["r²SCAN single point with band energies, 3 runs (4 atoms, 3,872 k-points, spin-polarised): from 8 s (bands at 320 k-points) to 13 s (bands at 324 k-points) on 16 vCPUs (AMD EPYC), summing to 33 s.", "BoltzTraP2, band interpolation and Boltzmann transport, 2 runs (4 atoms, 10 bands): 14 s (126 irreducible k-points) and 20 s (324 irreducible k-points) on 4 vCPUs (Intel Xeon).", "Together these used 11 vCPU-minutes."]}}